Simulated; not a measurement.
{"formula": "Ag2CoGaF7", "space_group": "Imma", "property": "phonon spectrum", "method": {"name": "harmonic phonons by finite displacements in r²SCAN+U", "program": "Our DFT code for the forces and phonopy 4.13 for the interpolation, with our own scripts for the force constants and sums", "known_error": "In our tests of r²SCAN, 11 of 136 crystals with a measured structure had an imaginary mode, and in 7 crystals whose lowest mode was at 20i to 73i cm⁻¹, VASP's lay within 9 cm⁻¹ of it."}, "notes": ["The force constants are from frozen waves at 5 distinct wavevectors, on a superlattice that is at least 14 Å across.", "The LO–TO splitting is from Born charges and ε∞ found by perturbation theory in our DFT code with PBEsol+U, on the crystal as relaxed in PBEsol+U, with a U of 3.32 eV on Co, so the longitudinal modes and the highest frequency are less sure than the rest.", "The zone's boundary is listed only where a wave doubles the cell.", "The dispersion's lines are in the reciprocal axes of the conventional cell, and run from Γ up to the wave that doubles the primitive cell. A point with * is interpolated, which is least sure for the lowest branches, and can make a real mode imaginary. At ζ = 0 the longitudinal modes have their shift for that direction. A mode with * that lies below the lowest calculated one may be the interpolation's own error.", "A negative frequency is an imaginary one.", "Wavevectors q are in the reciprocal axes of the conventional cell. After ≡ comes the shortest equivalent one.", "The remaining notes are on the crystal's structure and ground state.", "In our tests on five chlorides and bromides, the gap in r²SCAN with a U was up to 1.5 eV too narrow. We have tested no fluoride, whose gap may be several eV too narrow.", "r²SCAN+U can choose the wrong magnetic order, or give one to a crystal that really has none."], "caution": "Some of these results are doubtful; see the notes after them.", "structure": {"cell": {"a": 7.3, "b": 10.249, "c": 7.751}, "sites": [["Ag", "4a", 0, 0, 0], ["Ag", "4c", 0.25, 0.25, 0.25], ["Co", "4d", 0.25, 0.25, 0.75], ["Ga", "4b", 0, 0, 0.5], ["F", "4e", 0, 0.25, 0.8539], ["F", "8h", 0, 0.0867, 0.2812], ["F", "16j", 0.1879, 0.1155, 0.5651]], "relaxed_in": "r²SCAN+U (U = 2.3 eV on Co)", "starting_structure": "a calculated one from the Materials Cloud three-dimensional crystals database, as copied in the data set Massive Atomic Diversity"}, "values": {"has_imaginary_modes": true, "most_imaginary_frequency_cm-1": -22, "most_imaginary_at": "q = (1/2, 0, 1/2)", "highest_frequency_cm-1": 595, "optical_frequencies_at_gamma_cm-1": [-12, 9, 12, 37, 47, 52, 57, 61, 63, 64, 77, 89, 97, 106, 118, 124, 125, 130, 130, 133, 138, 147, 150, 158, 164, 165, 176, 179, 200, 209, 219, 220, 224, 227, 235, 239, 252, 254, 275, 286, 295, 297, 301, 306, 308, 325, 349, 356, 359, 376, 376, 402, 408, 439, 445, 459, 513, 523, 532, 536, 552, 563, 585], "frequencies_at_zone_boundary_cm-1": {"q = (1/2, 0, 1/2)": [-22, 13, 21, 32, 32, 45, 47, 49, 54, 65, 74, 77, 80, 86, 90, 95, 114, 116, 117, 124, 134, 136, 136, 144, 144, 151, 161, 163, 172, 180, 186, 209, 210, 223, 223, 229, 232, 254, 257, 262, 269, 270, 273, 284, 286, 295, 296, 308, 315, 331, 346, 372, 379, 387, 426, 433, 437, 442, 468, 502, 507, 532, 538, 570, 588, 592], "q = (0, 0, 1) ≡ (0, 1, 0)": [-17, 10, 26, 38, 42, 43, 51, 57, 58, 71, 76, 80, 80, 89, 95, 105, 108, 113, 116, 122, 125, 130, 135, 136, 138, 158, 171, 184, 194, 195, 195, 196, 201, 204, 231, 238, 239, 240, 245, 260, 270, 273, 278, 279, 292, 303, 309, 310, 311, 335, 338, 358, 381, 404, 416, 435, 436, 437, 453, 481, 497, 520, 575, 579, 584, 591], "q = (0, 1/2, 1/2)": [13, 23, 30, 33, 38, 46, 46, 49, 53, 54, 64, 74, 78, 94, 102, 103, 104, 112, 114, 117, 130, 133, 134, 145, 156, 161, 166, 166, 176, 179, 186, 198, 199, 209, 220, 222, 235, 248, 258, 262, 266, 268, 283, 284, 289, 303, 308, 313, 318, 330, 360, 372, 384, 384, 387, 436, 453, 459, 464, 470, 520, 537, 545, 572, 580, 585], "q = (1/2, 1/2, 0)": [15, 15, 37, 37, 48, 48, 50, 50, 62, 62, 78, 78, 80, 80, 93, 93, 103, 103, 110, 110, 135, 135, 144, 144, 149, 149, 155, 155, 180, 180, 204, 204, 213, 213, 233, 233, 236, 236, 265, 265, 267, 267, 276, 276, 298, 298, 305, 305, 318, 318, 353, 353, 395, 395, 431, 431, 442, 442, 458, 458, 529, 529, 565, 565, 585, 585]}, "dispersion_cm-1": {"(ζ, 0, 0)": {"ζ = 0": [-12, 0, 0, 0, 10, 12, 37, 47, 52, 57, 61, 63, 64, 77, 89, 104, 106, 118, 124, 125, 130, 130, 133, 138, 147, 150, 164, 165, 171, 176, 179, 200, 209, 220, 224, 227, 235, 239, 250, 252, 254, 275, 286, 295, 297, 301, 306, 308, 325, 349, 356, 375, 376, 380, 402, 408, 439, 445, 493, 513, 523, 532, 536, 563, 580, 585], "ζ = 5/12*": [-22, 12, 16, 24, 40, 48, 51, 56, 60, 63, 64, 71, 78, 88, 89, 99, 101, 102, 112, 117, 129, 129, 142, 146, 149, 155, 168, 168, 173, 176, 177, 195, 210, 225, 227, 240, 245, 248, 250, 253, 268, 271, 280, 292, 293, 297, 300, 302, 315, 335, 336, 366, 385, 406, 416, 420, 437, 447, 471, 486, 507, 531, 562, 568, 578, 593], "ζ = 1/2*": [-22, 12, 18, 25, 44, 46, 51, 55, 62, 64, 68, 74, 83, 86, 94, 100, 101, 102, 113, 114, 125, 130, 143, 149, 151, 153, 167, 174, 176, 177, 177, 195, 208, 224, 230, 240, 242, 246, 253, 258, 266, 271, 281, 292, 294, 295, 297, 304, 313, 333, 334, 363, 385, 406, 424, 427, 437, 449, 462, 477, 505, 529, 566, 570, 579, 594], "ζ = 1": [-17, 10, 26, 38, 42, 43, 51, 57, 58, 71, 76, 80, 80, 89, 95, 105, 108, 113, 116, 122, 125, 130, 135, 136, 138, 158, 171, 184, 194, 195, 195, 196, 201, 204, 231, 238, 239, 240, 245, 260, 270, 273, 278, 279, 292, 303, 309, 310, 311, 335, 338, 358, 381, 404, 416, 435, 436, 437, 453, 481, 497, 520, 575, 579, 584, 591]}, "(0, ζ, 0)": {"ζ = 0": [-12, 0, 0, 0, 9, 12, 44, 47, 52, 58, 61, 63, 64, 85, 89, 97, 106, 118, 124, 125, 130, 130, 133, 138, 147, 158, 164, 165, 174, 176, 179, 200, 209, 219, 220, 224, 227, 235, 239, 254, 272, 286, 295, 297, 301, 303, 306, 321, 325, 349, 356, 359, 375, 376, 402, 408, 439, 445, 459, 523, 532, 536, 552, 560, 563, 585], "ζ = 1/2*": [9, 16, 27, 38, 39, 47, 47, 52, 60, 60, 61, 67, 82, 87, 98, 108, 110, 111, 112, 118, 124, 129, 131, 142, 144, 147, 168, 173, 173, 186, 197, 205, 210, 211, 216, 228, 228, 247, 251, 261, 264, 272, 283, 286, 301, 307, 310, 314, 330, 340, 343, 354, 389, 390, 391, 423, 441, 448, 465, 480, 509, 540, 566, 575, 575, 583], "ζ = 1": [-17, 10, 26, 38, 42, 43, 51, 57, 58, 71, 76, 80, 80, 89, 95, 105, 108, 113, 116, 122, 125, 130, 135, 136, 138, 158, 171, 184, 194, 195, 195, 196, 201, 204, 231, 238, 239, 240, 245, 260, 270, 273, 278, 279, 292, 303, 309, 310, 311, 335, 338, 358, 381, 404, 416, 435, 436, 437, 453, 481, 497, 520, 575, 579, 584, 591]}, "(0, 0, ζ)": {"ζ = 0": [-12, 0, 0, 0, 9, 26, 37, 52, 55, 57, 61, 63, 64, 77, 89, 97, 112, 118, 124, 125, 130, 130, 133, 147, 149, 150, 158, 164, 167, 176, 179, 200, 209, 219, 220, 227, 231, 235, 239, 252, 255, 275, 294, 295, 297, 301, 306, 308, 325, 349, 359, 375, 376, 383, 402, 408, 439, 459, 486, 513, 532, 536, 540, 552, 563, 585], "ζ = 1/2*": [14, 26, 27, 27, 37, 39, 44, 45, 54, 58, 58, 76, 90, 94, 101, 102, 103, 103, 106, 128, 136, 137, 137, 139, 159, 160, 161, 164, 172, 184, 185, 200, 203, 203, 229, 230, 232, 241, 251, 254, 260, 277, 280, 284, 285, 303, 311, 316, 326, 331, 353, 373, 376, 390, 398, 422, 442, 454, 475, 499, 504, 529, 553, 572, 577, 587], "ζ = 1": [-17, 10, 26, 38, 42, 43, 51, 57, 58, 71, 76, 80, 80, 89, 95, 105, 108, 113, 116, 122, 125, 130, 135, 136, 138, 158, 171, 184, 194, 195, 195, 196, 201, 204, 231, 238, 239, 240, 245, 260, 270, 273, 278, 279, 292, 303, 309, 310, 311, 335, 338, 358, 381, 404, 416, 435, 436, 437, 453, 481, 497, 520, 575, 579, 584, 591]}}, "density_of_states": {"bin_width_cm-1": 40, "percent_of_modes": [7, 12, 11, 10, 8, 8, 9, 9, 4, 5, 3, 5, 2, 3, 5], "percent_imaginary": 0.3}, "mean_frequency_cm-1": null, "zero_point_energy_meV_per_atom": null, "vibrational_entropy_J_per_K_mol_atoms": null, "isochoric_heat_capacity_J_per_K_mol_atoms": null}, "ground_state": {"method": "r²SCAN+U", "program": "our DFT code", "energy_above_hull_meV_per_atom": 9, "magnetic_order": "antiferromagnetic"}, "notes_on_the_results": {"notes": ["There are imaginary modes at 3 of the 5 wavevectors that were calculated. The lowest calculated mode is 22i cm⁻¹ at q = (1/2, 0, 1/2). It has 52% of its kinetic energy on F and 47% on Ag. F moves furthest. So the crystal would probably distort at 0 K, unless zero-point motion prevents it. Heat can make such a structure stable, which harmonic phonons can't show.", "The optical frequencies at Γ are without the shift of the longitudinal modes, which takes none above the highest.", "The sums over the modes don't count as values, since they need every mode to be real. With every imaginary mode, which is 0.3% of all, taken as a real one of the same size, the sums over the zone give a mean frequency of 236 cm⁻¹, a zero-point energy of 43.9 meV per atom, and at 298 K an entropy of 31.3 and a heat capacity of 21.7 J/(K·mol of atoms).", "The forces are those of its calculated antiferromagnetic order at 0 K."]}, "run_times": {"this_property": ["Our DFT code, r²SCAN+U single point, 93 runs (spin-polarised): from 22 s (22 atoms, 128 k-points) to 17 min (44 atoms, 64 k-points) on 16 vCPUs, summing to 6.9 h.", "Our DFT code, PBEsol+U single point, 4 runs (22 atoms, spin-polarised): from 14 s (3×3×3 k-mesh, light settings) to 28 s (45 k-points) on 4 vCPUs (AMD EPYC), summing to 79 s.", "Our DFT code, PBEsol+U search for the lowest filling of the orbitals, 2 runs (22 atoms, 2×2×2 k-mesh, spin-polarised, light settings): 11 to 50 s each on 4 vCPUs (AMD EPYC).", "Our DFT code, PBEsol+U relaxation, 2 runs (22 atoms, spin-polarised): 19 s (45 k-points, 6 steps) and 24 s (5×5×5 k-mesh, 2 steps) on 16 vCPUs (AMD EPYC).", "Our DFT code, PBEsol+U single point with band energies, 2 runs (22 atoms, 5×5×5 k-mesh, spin-polarised): 16 s (bands at 5 k-points) and 32 s (bands at 76 k-points) on 16 vCPUs (AMD EPYC).", "Our DFT code, PBEsol+U DFPT permittivity and Born charges with their ground state (22 atoms, 75 k-points, 144-point k-mesh for the field's response in a reduced basis, spin-polarised): 12 min on 16 vCPUs (AMD EPYC).", "phonopy, phonon spectrum and thermal properties from given force constants (22 atoms): 8 s on 4 vCPUs (AMD EPYC).", "phonopy, phonon density of states from given force constants (22 atoms): 4 s on 4 vCPUs (AMD EPYC).", "phonopy, phonon dispersion from given force constants (22 atoms): 2 s on 4 vCPUs (AMD EPYC).", "Together these used 114 vCPU-hours."]}}